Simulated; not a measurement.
{"formula": "ThOSe", "space_group": "P4/nmm", "property": "relaxed structure and ground state", "method": {"name": "optB86b-vdW", "program": "VASP 6.6.1", "in_general": "The crystal is relaxed with density functional theory in VASP, a plane-wave PAW code, using optB86b-vdW, a nonlocal van der Waals functional, with spin. DFT starts from a learned potential's guess (PET-MAD or PET-OMat) where that lies near the starting structure, and from the starting structure too where the guess goes far. A few collinear magnetic orders are tried wherever a moment survives, and the relaxation keeps the starting symmetry unless such an order lowers it. All this is at 0 K, for perfectly ordered crystals, without zero-point energy, spin–orbit coupling or a Hubbard U. VASP gives the energies, forces and stresses, and our own optimiser moves the atoms and the cell, with the stress corrected for the finite cutoff."}, "notes": ["Thorium has no stable isotope, so this crystal is radioactive."], "values": {"volume_Å3_per_atom": 19.04, "density_g_per_cm3": 9.51, "formation_energy_eV_per_atom": -3.063, "band_gap_eV": 0.77, "least_direct_gap_eV": 0.77, "magnetic_order": "none"}, "structure": {"origin_choice": 2, "cell": {"a": 4.025, "c": 7.051}, "sites": [["Th", "2c", 0.25, 0.25, 0.1882], ["O", "2a", 0.75, 0.25, 0], ["Se", "2c", 0.25, 0.25, 0.6364]], "relaxed_in": "optB86b-vdW", "starting_structure": "a measured one from the Crystallography Open Database", "before_relaxation": {"space_group": "P4/nmm", "origin_choice": 2, "cell": {"a": 4.018, "c": 7.02}, "sites": [["Th", "2c", 0.25, 0.25, 0.1896], ["O", "2a", 0.75, 0.25, 0], ["Se", "2c", 0.25, 0.25, 0.6367]]}}, "measured": ["Measured at 100 K: a = 4.018 Å and c = 7.020 Å (Koscielski et al., Inorganic Chemistry, 2012; COD 4329800). The relaxed volume is 0.8% larger. In the measured cell, the relaxed fractional coordinates put every atom within 0.01 Å of its measured place."], "notes_on_the_results": {"notes": ["Relaxed ThOSe: space group P4/nmm, 6 atoms in the primitive cell, 19.04 Å³ per atom, 9.51 g/cm³", "Neighbours: Th has 4 O at 2.41 Å and 5 Se (4 at 3.10 and 1 at 3.16 Å) [1 more Se at 3.89 Å]. O has 4 Th at 2.41 Å. Se has 5 Th (4 at 3.10 and 1 at 3.16 Å). The shortest Th–Th distance is 3.89 Å.", "Formation energy: −3.063 eV per atom, from fcc Th (space group Fm-3m), O₂ molecules and trigonal Se (space group P3_121).", "Magnetism: no moments survive from a start with parallel spins.", "Band gap (optB86b-vdW): 0.77 eV, direct, at Γ."]}, "run_times": {"this_calculation": ["VASP, optB86b-vdW single point, 3 runs (6 atoms): from 35 s (192 k-points) to 46 s (256 k-points) on 16 vCPUs (Intel Xeon), summing to 2.0 min.", "The learned potential PET-OMat, finite-difference Hessian to precondition DFT's relaxation (6 atoms): 11 s on 4 vCPUs (AMD EPYC).", "VASP, optB86b-vdW relaxation (6 atoms, 96 k-points, 4 steps): 98 s on 16 vCPUs (Intel Xeon).", "VASP, optB86b-vdW single point with band energies (6 atoms, 192 k-points, bands at 126 k-points): 75 s on 16 vCPUs (Intel Xeon).", "Together these used 79 vCPU-minutes."]}}